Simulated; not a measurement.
{"formula": "BaV2TeO8", "space_group": "P2_1/c", "property": "point defect", "of": {"defect": "Mo on V's site", "site": ["V", "4e", 0.494, 0.1595, 0.4124]}, "method": {"name": "HSE06 supercell at one k-point, with the atoms held where r²SCAN left them after a search in PBEsol, and corrected for its size", "program": "VASP 6.6.1, with our DFT code for the band gap and the permittivities, and pydefect 0.10.1 for the correction"}, "notes": ["Charges from +1 to −1 were calculated, in a supercell of 96 atoms whose images lie 11.2 Å apart. There, at one mean-value k-point, away from Γ, VASP relaxed twelve defect structures with PBEsol, and then, with r²SCAN, the best at each charge that the defect held. A relaxation stops, often at its first step in the second functional, once it is predicted to gain under 4 meV more in the first or 8 meV in the second, and that gain is counted. One that runs out of steps may have up to 50 meV left. The size correction (after Kumagai and Oba) uses a static permittivity of 8 to 21 by axis. Of two sites it is on the one that is lowest at a charge of +1, by 0.08 eV in PBEsol. Its other charges were started only there, and on another site its levels may differ.", "Where Mo has a partly filled d or f shell, its levels are less sure, since its structures and spins come from semilocal functionals, and a hybrid too can misplace such a shell.", "Only the nearest neighbours are listed, so longer bonds may be left out.", "The remaining notes are on the crystal's structure and ground state.", "In our tests on thirteen oxides of pentavalent V, the gap in r²SCAN was from 13% narrower than the measured one to 30% wider, and more often wider."], "caution": "Some of these results are doubtful; see the notes after them.", "structure": {"cell": {"a": 9.675, "b": 5.625, "c": 14.302, "beta": 111.8}, "sites": [["Ba", "4e", 0.2533, 0.1867, 0.161], ["V", "4e", 0.0185, 0.1508, 0.3649], ["V", "4e", 0.494, 0.1595, 0.4124], ["Te", "4e", 0.2161, 0.6666, 0.4079], ["O", "4e", 0.0674, 0.1277, 0.2662], ["O", "4e", 0.0749, 0.6202, 0.937], ["O", "4e", 0.1043, 0.0994, 0.941], ["O", "4e", 0.1638, 0.6712, 0.1733], ["O", "4e", 0.3457, 0.6126, 0.5439], ["O", "4e", 0.3626, 0.1372, 0.8595], ["O", "4e", 0.3737, 0.543, 0.9543], ["O", "4e", 0.487, -0.0103, 0.6807]], "relaxed_in": "r²SCAN", "starting_structure": "a measured one from the Crystallography Open Database"}, "values": {"host_band_gap_eV": 3.88, "stable_charges": [1, 0, -1], "transition_levels": [{"charges": "+1/0", "above_valence_band_eV": 2.27, "below_conduction_band_eV": 1.61}, {"charges": "0/-1", "above_valence_band_eV": 3.57, "below_conduction_band_eV": 0.31}]}, "ground_state": {"method": "r²SCAN", "program": "our DFT code", "energy_above_hull_meV_per_atom": 3, "magnetic_order": "none"}, "notes_on_the_results": {"notes": ["VASP then ran HSE06 on three of the defect's structures and on the perfect cell, with the atoms held. Those are the states that were stable in r²SCAN or might become so, with any other spin that lay lowest in PBEsol but that neither of the two could hold, and the hybrid hasn't tested any other charge. The valence-band top is the perfect cell's highest level, moved by r²SCAN's step from its k-point to the true top, and the gap of 3.9 eV is HSE06's by our DFT code. These values leave out spin–orbit coupling, which hardly changes the ground state's gap.", "As the Fermi level rises through the gap, the defect's charge goes from +1 to 0, then −1. (+1/0) lies 2.27 eV above the valence-band top and 1.61 eV below the conduction-band bottom. (0/−1) lies 3.57 eV above the valence-band top and 0.31 eV below the conduction-band bottom.", "Counting from the valence-band top, the study from r²SCAN's energies, in the same gap, has (+1/0) at 2.57 eV; (0/−1) at 3.14 eV.", "At a charge of +1, it has 5 O at 1.72 to 2.02 Å, where V had 5 O at 1.64 to 1.97 Å. At a charge of 0, with one unpaired electron and 87% of the atoms' spin on one V, it has 5 O at 1.72 to 1.99 Å, where V had 5 O at 1.64 to 1.97 Å. At a charge of −1, it has 5 O at 1.72 to 2.02 Å, where V had 5 O at 1.64 to 1.97 Å, and lies 0.3 Å off the site.", "At a charge of −1, HSE06 leaves a force of 0.9 eV/Å, net of any in the perfect cell, on an atom, so that state might gain up to some tenths of an eV by relaxing.", "In the study in r²SCAN, the last electron at a charge of −1 is bound hardly more deeply, if at all, than one that traps itself in the perfect crystal, which gains 1.21 eV with its self-interaction avoided. So it may belong or pass to the host, and that charge may not be stable. In such a compound of V, HSE06's gap may be too wide as well as too narrow, and the levels' depths err with it."], "on_the_method": {"known_error": "Twenty donors' levels were 0.13 eV from measured ones on average, but the eight deeper than 0.1 eV were 0.3 off and the worst 1.2."}}, "run_times": {"this_property": ["Our DFT code, r²SCAN single point (48 atoms, 12 k-points): 24 s on 4 vCPUs (AMD EPYC).", "Our DFT code, HSE06 single point with band energies (48 atoms, 12 k-points, bands at 1 k-point): 4.2 min on 32 vCPUs (AMD EPYC).", "Our DFT code, r²SCAN single point with band energies (48 atoms, 30 k-points, bands at 4 k-points): 15 s on 16 vCPUs (AMD EPYC).", "Our DFT code, r²SCAN DFPT Γ-point phonons, permittivity and Born charges with their ground state (48 atoms, 24 k-points, further k-points of its own for the field's response): 4.9 min on 16 vCPUs (AMD EPYC).", "pydefect, finite-size charge corrections, 13 runs: 2 to 3 s each on 4 vCPUs, summing to 32 s.", "Its runs, timed or not, include those on the perfect crystal, and the semilocal search for the defect's structures."]}}